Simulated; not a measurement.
{"property": "formation energy and charge levels of a defect in a 2D semiconductor or insulator", "host": "monolayer InSe (GaSe type)", "formula": "InSe", "defect": "an adatom of Pd", "symbol": "Pd_ad", "series": ["Adatoms on monolayer InSe, with what is put in changing", "Monolayers with Pd as an adatom, with the host changing"], "method": "Plane-wave PAW DFT in our DFT code, on a free-standing monolayer that repeats only in its plane, with no symmetry and no vibrations. r²SCAN+rVV10 made 95 rough relaxations in a cell of 36 sites at one k-point, from different sites, remade bonds, random moves and net spins, and from the lowest neutral shapes among 120 relaxations in the learned potential PET-MAD and in another. r²SCAN+rVV10 relaxed the lowest few at each charge in the main cell of 144 sites at Γ, and HSE06, which has no dispersion here, relaxed the lowest few of those, and each charge's shape at the next. r²SCAN+rVV10 also tried HSE06's lowest. rev-vdW-DF2 relaxed only r²SCAN+rVV10's lowest, or failing that HSE06's. Each of these three functionals has its own lattice, which is held. Forces were brought under 0.025 eV/Å. The charges from −2 to +2 were tried. The screened hybrid is a single point on HSE06's structure. It is r²SCAN with a share of exact exchange that follows the sheet's calculated screening, from 14% at short range to 100% at long range. Spin–orbit coupling is only in the values that name it, which are single points with any moment along the normal. Each listed charge's lowest state in the main cell was tested by our DFT code's search for lower electronic states. A charged cell is corrected to a lone defect by our own form of the dielectric-slab correction (after Komsa and others, Phys. Rev. X 4, 031044), with r²SCAN+rVV10's static polarisabilities and the far atoms' potentials.", "lab_check_and_known_error": "This kind missed its lab check for levels, sites and ionisation energies, and passed it for the type of doping. The levels were measured by tunnelling in Mo and W dichalcogenides on substrates, while these sheets are free, and are themselves uncertain by 0.1 to 0.35 eV. With spin–orbit shifts added, HSE06's one-electron levels missed 21 measured depths by 0.30 eV on average (14% of the gap, against a mark of 10%), mostly by being shallower, and ordered 87% of clearly different pairs rightly. Its charge transition levels missed 12 by 0.29 eV (15%), the screened hybrid's by 0.27 (14%), and both ordered only 55% rightly. HSE06 had the measured type of doping in 24 of 26 cases, and the site, shape or spin in 10 of 14, some of them measured on thicker crystals, and two hosts' ionisation energies missed by 3% on average. Before doubtful measurements were set aside those were 25 of 29, 10 of 15 and, for three hosts, 6%. No formation energy was checked against a measurement. In r²SCAN+rVV10, and mostly in Mo and W dichalcogenides, a cell about twice as large moved formation energies and levels by 0.02 eV on average (under 1% of the mean energy or gap), though a shallow carrier's can move by 0.2. In that functional VASP repeated 49 formation energies to 0.02 eV on average (0.7% of their mean size), and 99 levels to under 0.01 eV (0.3% of the gap). In 59 cases from across this kind, a search with three times the starts found an HSE06 state that was over 0.1 eV lower (4% of a typical gap) at 10 of 195 charges, by up to 0.85 eV, though at none in a Mo or W dichalcogenide.", "definitions": "A defect counts as named while its guests stay near their sites and no other atom leaves its own by most of a bond. Other defects of the same atoms, such as swaps, weren't searched in full. Charge transition levels are thermodynamic, between the lowest shapes and spins found at each charge, and include the weakly screened energy of charging a sheet in vacuum. Of the band gaps, only the screened hybrid's and G₀W₀'s have that energy too, so a level just beyond another method's edge (a negative depth) can be inside a free sheet's gap. The screened hybrid's depths can be a few tenths of an eV too large, as its gap is mostly wider than G₀W₀'s and lacks spin–orbit coupling. A substrate or a dielectric would narrow the gap, and make donors and acceptors shallower. A carrier spreads over the cell if its mean weight on the outer half of the atoms is over 60% of that on all. A charge that is only such a carrier isn't counted, and a method that doesn't hold a charge has no value for its levels. A defect that is positive at mid-gap acts as a donor, and one that is negative as an acceptor, while a neutral one may still be a deep trap. There two charges are given where a level lies within 0.1 eV, and a neutral defect's spread carrier counts as given up. The screening length is 2π times the in-plane polarisability. One-electron levels are Kohn–Sham eigenvalues above that method's valence band, aligned by the far atoms with no charge correction. They're among the ten bands on either side of the last filled one, less those that spread over the cell. Without spin or spin–orbit coupling each holds two electrons. HSE06's solid reservoirs have r²SCAN+rVV10's cells, which are scaled to its own minimum unless they hold layers, chains or molecules. In a limit that is rich in one of the host's elements, the monolayer sets the other's, and no further compound is considered. A method in which the monolayer is unstable against its elements has no such limits. Heights count from the bent sheet, and nearest atoms are in Å from the defect's middle, with z along the normal. Moments are Hirshfeld's. A small v is a vacancy.", "notes": ["HSE06 suits metals poorly, so its formation energies that rest on metallic Pd are less sure, though the levels don't rest on that. In HSE06, r²SCAN+rVV10 and rev-vdW-DF2 that metal has a cohesion of about 3.0, 4.4 and 4.0 eV an atom.", "In HSE06 neutral Pd_ad is metastable, since a separate search found the same atom 0.92 eV lower inside the layer. No barrier between them was calculated.", "At the charge +2, HSE06 didn't hold a further hole at the defect, though a run held it with the same atoms as another defect.", "At the charge -1 the atoms ended as another defect than HSE06's, or didn't settle, in rev-vdW-DF2, so those values are left out.", "In HSE06 the level to the charge -2 lies well inside the conduction band, and isn't listed.", "In the screened hybrid the charge +1 is stable over less than 0.15 eV, which is within the method's error.", "In the screened hybrid the charge -1 is stable over less than 0.15 eV, which is within the method's error."], "host_values": {"lattice_constants_Å": {"HSE06": [4.039], "r²SCAN+rVV10": [4.007], "rev-vdW-DF2": [4.049]}, "bonds_in_HSE06_Å": {"In–Se": [2.65], "In–In": [2.8]}, "band_gap_eV": {"HSE06": 2.27, "screened hybrid": 3.18, "r²SCAN+rVV10": 2.07, "rev-vdW-DF2": 1.46, "r²SCAN+rVV10 with spin–orbit coupling": 2.05, "G₀W₀ from r²SCAN, on HSE06's structure": 3.02}, "valence_band_from_the_vacuum_eV": {"HSE06": -6.43, "screened hybrid": -6.95, "r²SCAN+rVV10": -6.27, "rev-vdW-DF2": -6.16, "r²SCAN+rVV10 with spin–orbit coupling": -6.24}, "static_screening_length_in_r²SCAN+rVV10_Å": 40.1, "carriers_trapped_by_the_perfect_sheet": {"about": "In the same cells and methods, the sheet with no defect was searched for a pair of holes or of electrons that traps itself, from joined atoms and broken bonds, and in HSE06 for a single carrier, from a few distortions. A positive depth means that they are lower trapped than in the band, and a negative one that the state is metastable. No barrier to trapping was calculated, and none of this was checked against a measurement.", "states": [{"carriers": "a hole", "structure_in_HSE06": "No bond is made or broken. The largest moment is 0.09 μB, on Se.", "transition": "(+1/0)", "above_the_valence_band_eV": {"HSE06": -0.24, "screened hybrid": 0.2}}, {"carriers": "two holes", "structure_in_HSE06": "One In lies 1.09 Å outwards from a site of In, with 3 Se at 2.52 Å. One In lies 1.09 Å outwards from a site of In, with 3 Se at 2.52 Å. Those two sites are 2.80 Å apart, one above the other.", "transition": "(+2/0)", "above_the_valence_band_eV": {"HSE06": -0.41, "screened hybrid": -0.05, "r²SCAN+rVV10": -0.74}}]}, "formation_energy_eV_per_formula_unit": {"HSE06": -1.29, "r²SCAN+rVV10": -1.2, "rev-vdW-DF2": -0.89}}, "formation_energy_when_neutral_eV": {"from fcc Pd": {"HSE06": 0.76, "r²SCAN+rVV10": 1.28, "rev-vdW-DF2": 1.17}}, "energy_released_as_the_free_neutral_atom_joins_the_sheet_eV": {"HSE06": 2.19, "r²SCAN+rVV10": 3.15, "rev-vdW-DF2": 2.85}, "charge_with_the_Fermi_level_at_mid_gap": {"HSE06": "0", "screened hybrid": "0", "r²SCAN+rVV10": "0"}, "charges_stable_within_the_gap": {"HSE06": [0], "screened hybrid": [1, 0, -1]}, "charge_transition_levels": [{"transition": "(+1/0)", "from_the_vacuum_eV": {"HSE06": -6.48, "screened hybrid": -6.56, "r²SCAN+rVV10": -6.42, "rev-vdW-DF2": -6.37, "r²SCAN+rVV10 with spin–orbit coupling": -6.41}, "above_the_valence_band_eV": {"HSE06": -0.05, "screened hybrid": 0.38, "r²SCAN+rVV10": -0.16, "rev-vdW-DF2": -0.21, "r²SCAN+rVV10 with spin–orbit coupling": -0.17}, "below_the_conduction_band_eV": {"HSE06": 2.31, "screened hybrid": 2.8, "r²SCAN+rVV10": 2.23, "rev-vdW-DF2": 1.67, "r²SCAN+rVV10 with spin–orbit coupling": 2.22}, "notes_on_the_results": {"caution": ["In HSE06 and the screened hybrid the perfect sheet's own level for trapped holes is deeper than this one or within 0.2 eV of it, so in this step the defect holds them little better, if at all."]}}, {"transition": "(0/-1)", "caution": "Some of these results are doubtful; see the notes after them.", "from_the_vacuum_eV": {"HSE06": -3.78, "screened hybrid": -3.83, "r²SCAN+rVV10": -3.84, "r²SCAN+rVV10 with spin–orbit coupling": -3.84}, "above_the_valence_band_eV": {"HSE06": 2.66, "screened hybrid": 3.11, "r²SCAN+rVV10": 2.43, "r²SCAN+rVV10 with spin–orbit coupling": 2.4}, "below_the_conduction_band_eV": {"HSE06": -0.39, "screened hybrid": 0.07, "r²SCAN+rVV10": -0.35, "r²SCAN+rVV10 with spin–orbit coupling": -0.35}, "notes_on_the_results": {"caution": ["At the charge -1 the carrier is lower when spread over the cell in HSE06, where a higher state that holds it is counted."]}}], "agreement_of_the_methods": "HSE06, r²SCAN+rVV10 and rev-vdW-DF2 agree on the sign of the formation energy from the elements, and span 0.52 eV, or 41% of the largest. HSE06, screened hybrid and r²SCAN+rVV10 agree on its charge at mid-gap. From the vacuum, the 4 functionals' (+1/0) levels span 0.19 eV, or 8% of HSE06's gap. From the vacuum, the 3 functionals' (0/-1) levels span 0.06 eV, or 3% of HSE06's gap.", "states": [{"charge": 1, "method": "HSE06", "net_spin_μB": 1, "structure": "One Pd lies 0.08 Å beyond the sheet's outer plane of atoms, in a hollow, with 3 Se at 2.35 and 2.58 (×2) Å and 3 In at 2.69 (×2) and 3.09 Å.", "largest_moments_μB": ["Se 0.37", "Pd 0.36", "Se 0.06", "Se 0.06"], "Bader_charges_e": ["Pd -0.08"], "one_electron_levels_in_the_gap_eV": {"HSE06": ["0.69: down, empty, 55% on Se, 32% on Pd, 14% on In"], "r²SCAN+rVV10 with spin–orbit coupling": ["0.26: empty"]}, "charge_correction_eV": 0.68, "nearest_atoms": ["Pd 0.00 0.00 2.75", "Se 2.02 1.17 2.96", "Se -0.36 -2.55 2.71", "Se -2.39 0.97 2.71", "In 1.80 -1.46 1.38", "In -0.37 2.29 1.38", "In -2.40 -1.38 1.37"], "next_states_found": [{"higher_by_eV": {"HSE06": 0.05}, "net_spin_μB": 1, "structure": "One Pd lies 0.10 Å beyond the sheet's outer plane of atoms, in a hollow, with 3 Se at 2.48 (×2) and 2.51 Å and 3 In at 2.77 and 2.79 (×2) Å."}, {"higher_by_eV": {"HSE06": 0.15}, "net_spin_μB": 1, "structure": "One Pd lies 2.36 Å from the sheet's middle plane, in a hollow, with 3 Se at 2.54 (×2) and 2.57 Å and 3 In at 2.63 and 2.66 (×2) Å."}]}, {"charge": 0, "method": "HSE06", "net_spin_μB": 0, "structure": "One Pd lies 2.59 Å from the sheet's middle plane, in a hollow, with 3 Se at 2.54 Å and 3 In at 2.66 Å.", "Bader_charges_e": ["Pd -0.24"], "one_electron_levels_in_the_gap_eV": {"HSE06": ["0.01 (×3): filled, 63% on Se, 30% on In, 7% on Pd"], "r²SCAN+rVV10 with spin–orbit coupling": ["0.02 (×2): filled", "0.16 (×4): filled"]}, "nearest_atoms": ["Pd 0.00 0.00 2.67", "Se 2.20 1.27 2.83", "Se -2.20 1.27 2.82", "Se 0.00 -2.54 2.83", "In 2.08 -1.20 1.52", "In 0.00 2.41 1.52", "In -2.09 -1.20 1.52"]}, {"charge": -1, "method": "HSE06", "net_spin_μB": 1, "structure": "One Pd lies 0.11 Å beyond the sheet's outer plane of atoms, in a hollow, with 2 Se at 2.42 Å and 3 In at 2.56, 2.98 and 3.12 Å. Of the host's atoms, these have drawn apart: In–Se from 2.65 to 3.24 Å and In–Se from 2.65 to 3.83 Å.", "largest_moments_μB": ["In 0.26", "In 0.11", "Se 0.11", "In 0.08", "Se 0.08"], "Bader_charges_e": ["Pd -0.23"], "one_electron_levels_in_the_gap_eV": {"HSE06": ["0.05: up, filled, 65% on Se, 26% on In, 9% on Pd", "0.10: up, filled, 59% on Se, 21% on In, 20% on Pd", "0.16: up, filled, 50% on Se, 32% on In, 19% on Pd", "1.66: up, filled, 59% on In, 40% on Se", "0.03: down, filled, 64% on Se, 34% on In", "0.08: down, filled, 64% on Se, 26% on In, 11% on Pd", "0.12: down, filled, 59% on Se, 22% on Pd, 20% on In", "0.21: down, filled, 47% on Se, 33% on In, 21% on Pd"], "r²SCAN+rVV10 with spin–orbit coupling": ["0.02 (×4): filled", "0.07 (×2): filled", "0.22 (×2): filled", "0.41 (×2): filled", "1.52: filled", "2.03: empty"]}, "charge_correction_eV": 0.68, "nearest_atoms": ["Pd 0.00 0.00 2.88", "Se -2.39 0.12 3.22", "Se 2.41 0.23 3.03", "In -0.53 1.91 1.26", "In -1.91 -1.90 1.60", "In 2.09 -1.90 1.56", "Se 0.10 -3.23 2.76", "Se 0.08 4.04 2.75"]}], "run_times": ["r²SCAN+rVV10 single point in our DFT code (36 atoms): 12 s on 4 vCPUs (AMD EPYC).", "r²SCAN+rVV10 rough relaxations of the search, up to eight in turn, in our DFT code, 17 runs (37 atoms): 47 to 1,504 s each on 4 vCPUs (AMD EPYC, Intel Xeon).", "relaxations with a learned potential, and not DFT (37 atoms): 13 s on one shared H100.", "relaxations with the learned potential PET-MAD, and not DFT (37 atoms): 102 s on 16 vCPUs (AMD EPYC).", "r²SCAN+rVV10 single point in our DFT code, 6 runs (144 to 145 atoms): 79 to 344 s each on 16 vCPUs (AMD EPYC, Intel Xeon).", "r²SCAN+rVV10 relaxation in our DFT code, 14 runs (145 atoms): 110 to 1,643 s each on 16 vCPUs (AMD EPYC, Intel Xeon).", "r²SCAN+rVV10 relaxation in our DFT code, in which at least one calculation stopped for want of memory (145 atoms): 888 s on 16 vCPUs (Intel Xeon).", "r²SCAN+rVV10 relaxation in our DFT code (145 atoms): 145 s on 60 vCPUs (AMD EPYC).", "HSE06 single point in our DFT code (144 atoms): 15 s on one H200.", "HSE06 relaxation in our DFT code, 8 runs (145 atoms): 234 to 2,236 s each on 16 vCPUs (AMD EPYC, Intel Xeon).", "HSE06 relaxation in our DFT code, 7 runs (145 atoms): 16 to 51 s each on one H200.", "HSE06 relaxation in our DFT code, 2 runs (145 atoms): 33 to 58 s each on one H100.", "HSE06 search for a lower electronic state in our DFT code, 3 runs (145 atoms): 49 to 126 s each on one H200.", "r²SCAN+rVV10 search for a lower electronic state in our DFT code, in which at least one calculation stopped for want of memory, 2 runs (145 atoms): 208 to 342 s each on 16 vCPUs (AMD EPYC).", "r²SCAN+rVV10 search for a lower electronic state in our DFT code, 2 runs (145 atoms): 200 to 208 s each on 60 vCPUs (Intel Xeon).", "HSE06 search for a lower electronic state in our DFT code (145 atoms): 56 s on one H100.", "HSE06 search for a lower electronic state in our DFT code, 2 runs (145 atoms): 3,427 to 4,649 s each on 32 vCPUs (Intel Xeon).", "r²SCAN+rVV10 search for a lower electronic state in our DFT code, 3 runs (145 atoms): 460 to 878 s each on 16 vCPUs (Intel Xeon).", "screened hybrid single point in our DFT code (144 atoms): 53 s on one H200.", "screened hybrid single point with a search for a lower electronic state in our DFT code (145 atoms): 215 s on one H100.", "rev-vdW-DF2 single point in our DFT code (144 atoms): 48 s on 16 vCPUs (AMD EPYC).", "rev-vdW-DF2 relaxation with a search for a lower electronic state in our DFT code, 4 runs (145 atoms): 150 to 393 s each on 16 vCPUs (AMD EPYC).", "r²SCAN+rVV10 spin–orbit single point in our DFT code (144 atoms): 18 s on one H200.", "r²SCAN+rVV10 spin–orbit single point with a search for a lower electronic state in our DFT code, 3 runs (145 atoms): 26 to 50 s each on one H200.", "screened hybrid single point with a search for a lower electronic state in our DFT code, 2 runs (145 atoms): 71 to 173 s each on one H200.", "screened hybrid single point with a search for a lower electronic state in our DFT code (145 atoms): 2,528 s on 32 vCPUs (AMD EPYC).", "r²SCAN+rVV10 spin–orbit single point with a search for a lower electronic state in our DFT code (145 atoms): 562 s on 32 vCPUs (AMD EPYC)."]}